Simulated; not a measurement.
{"formula": "RbNiCoCl6", "space_group": "P312", "property": "electric field gradients and quadrupole couplings", "method": {"name": "r²SCAN+U+rVV10 (U = 2.4 eV on Ni and 2.3 eV on Co)", "program": "our DFT code", "known_error": "In our tests on 74 crystals, none a known magnet or with a U, 83 quadrupole couplings lay typically 10% from the measured ones, but small ones can be far off, and in four salts with nearly degenerate d orbitals Fe's Mössbauer splittings were mostly 1.6 to 3 times too large."}, "notes": ["The gradients are for atoms at rest. Vzz is the tensor's principal value of largest size. A coupling is the size of eQVzz/h, for the isotope's tabulated quadrupole moment Q (Stone, IAEA, INDC(NDS)-0833, 2021).", "The gradient at Ni is less sure than the known error says. In our repeats of gradients over 0.3 × 10²¹ V/m² that passed our other checks, our DFT code's and VASP's sizes differed by over a quarter at 17 of 48 sites of Ni and 12 of 44 of Ir, against 4% of all others.", "The gradients are those of the magnetic state, whose order, uneven filling of the orbitals or slight distortion can give a site a gradient or an asymmetry that the structure's symmetry forbids. Where it makes a site's atoms differ, the largest is given. An NQR line leaves out the hyperfine field of that order, which would split it.", "The remaining notes are on the crystal's structure and ground state.", "In our tests on five chlorides and bromides, the gap in r²SCAN with a U was up to 1.5 eV too narrow.", "r²SCAN+U+rVV10 can choose the wrong magnetic order, or give one to a crystal that really has none."], "caution": "Some of these results are doubtful; see the notes after them.", "structure": {"cell": {"a": 6.042, "c": 7.34}, "sites": [["Rb", "1a", 0, 0, 0], ["Ni", "1d", "1/3", "2/3", 0.5], ["Co", "1f", "2/3", "1/3", 0.5], ["Cl", "6l", 0.3712, 0.0152, 0.6789]], "relaxed_in": "r²SCAN+U+rVV10 (U = 2.4 eV on Ni and 2.3 eV on Co)", "starting_structure": "a calculated one from the Alexandria database"}, "values": {"sites": {"Rb": {"Vzz_1e21_V_per_m2": -4.85, "asymmetry": 0.0, "isotope": "87Rb", "quadrupole_coupling_size_MHz": 15.7, "highest_NQR_line_MHz": 7.83}, "Ni": {"Vzz_1e21_V_per_m2": 0.46, "asymmetry": 0.0, "isotope": "61Ni", "quadrupole_coupling_size_MHz": 1.82, "highest_NQR_line_MHz": 0.908}, "Co": {"Vzz_1e21_V_per_m2": -0.74, "asymmetry": 0.0, "isotope": "59Co", "quadrupole_coupling_size_MHz": 7.51, "highest_NQR_line_MHz": 1.61}, "Cl": {"Vzz_1e21_V_per_m2": 14.2, "asymmetry": 0.95, "Vzz_axis": "towards a neighbouring Co", "isotope": "35Cl", "quadrupole_coupling_size_MHz": 28.0, "highest_NQR_line_MHz": 16.0}}}, "ground_state": {"method": "r²SCAN+U+rVV10", "program": "our DFT code", "energy_above_hull_meV_per_atom": 84, "magnetic_order": "ferromagnetic", "kind_of_order_is_decided_in_this_method": false}, "notes_on_the_results": {"notes": ["By Löwdin's projections, Cl's p orbital along the axis of Vzz holds 1.68 electrons, and the two across it 1.92 each on average. These counts move charge from anions to cations, so they compare only between sites with like neighbours, and to about 0.03 electron. In our tests such counts followed large changes of a gradient, but not always those of about 10%.", "Where the asymmetry is near 1, Vzz's sign and axis say little.", "The remaining notes are on the crystal's structure and ground state.", "The magnetic order is undecided, since the lowest states are too close to rank with confidence."]}, "run_times": {"this_property": ["Our DFT code, r²SCAN+U+rVV10 single point with electric field gradients (9 atoms, 144 k-points, spin-polarised): 28 s on 16 vCPUs (Intel Xeon).", "Our DFT code, r²SCAN+U+rVV10 single point (9 atoms, 144 k-points, spin-polarised): 27 s on 16 vCPUs (Intel Xeon).", "Together these used 15 vCPU-minutes."]}}